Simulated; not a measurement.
{"formula": "HfZrO4", "space_group": "Cmmm", "property": "a dopant's or impurity's charge states, levels and formation energy", "of": {"defect": "Ge on Zr's site"}, "series": ["Guests on Zr's site in HfZrO4 (Cmmm)", "Ge on Zr's site in different crystals"], "results": {"r²SCAN": {"method": {"name": "r²SCAN supercell at one k-point, searched from several starting structures in PBEsol, corrected for its size, and set against HSE06's band edges, with the energies of the states that are stable or nearly so from a larger supercell of 144 atoms", "program": "VASP 6.6.1 for the supercells and the alignment of the band edges, and our DFT code for the host's permittivities, gap in HSE06 and competing phases, with our own scripts for the search, the relaxations and the size correction", "known_error": "As it's run here, against 16 measured levels of s and p elements on a site (12 in Si or Ge), this method was 0.09 eV off on average, or 7% of the gap (34% at worst), where guessing mid-gap is 31% off. That passed our mark. It gave no value for 2 more. The tests of the method as it's run here weren't blind: the calculation, and our rules for which values count, were refined after results on those cases had been seen, though nothing was fitted to them. Localised holes have come out as much as 0.8 eV too deep, which for Zn in Ga₂O₃ was 108% of the measured depth. Formation energies were checked only for 8 interstitial 3d metals in Si, and were 0.43 eV (16%) from measured ones on average, and mostly too low.", "formation_energies": "They are VASP's, all lowered by 0.07 eV, which is our DFT code's difference from it on single points at a charge of 0, each with its own elements. That is because VASP's PAW files here are lighter. At a charge of −2 the shifted energy still lies about 0.19 eV below our DFT code's."}, "values": {"host_band_gap_in_HSE06_eV": 5.3, "stable_charges": [1, 0, -2], "transition_levels": [{"charges": "+1/0", "rests_on": "the carrier's orbital in the distorted cell without it, which avoids self-interaction", "above_valence_band_eV": 0.73, "below_conduction_band_eV": 4.57, "kind": "hole localised at the defect"}, {"charges": "0/-2", "above_valence_band_eV": 3.91, "below_conduction_band_eV": 1.39}], "formation_energy_with_fermi_level_at_valence_band_top_eV": {"+2": 0.33, "+1": 0.11, "0": 0.84, "-1": 5.17, "-2": 8.66}, "formation_energy_with_fermi_level_in_mid_gap_eV": 0.84, "growth_for_these_energies": {"favours_the_defect": "most", "chemical_potentials_from_elements_at_0_K_eV": {"Ge": -3.41, "Zr": -9.04}, "in_equilibrium_with": ["the phases into which the crystal would decompose, in its place", "solid Zr₃GeO₈ (structure from our own calculations)", "solid ZrO₂ from the Materials Project"]}, "unpaired_electrons": {"+1": 1, "0": 0, "-2": 0}, "capture_of_a_carrier": {"charge_before": -2, "captures": "hole", "zero_phonon_line_eV": 3.49, "relaxation_energy_eV": 1.22, "mean_phonon_energy_meV": 60, "huang_rhys_factor": 20.4, "classical_barrier_to_nonradiative_capture_eV": 1.05, "emission_peak_if_radiative_eV": 2.27, "emission_width_at_300_K_eV": 0.7}}, "bader_charges": {"method": "Bader's partition of r²SCAN's density in our DFT code, on VASP's structures and spins, in units of e. They are usually much smaller than formal charges.", "by_the_cell's_charge": {"0": {"guest": 2.52, "atom_that_it_replaces": 2.72, "nearest_neighbours": [{"element": "O", "count": 6, "mean_charge": -1.34, "in_the_perfect_crystal": -1.36}]}, "−2": {"guest": 1.43, "atom_that_it_replaces": 2.72, "nearest_neighbours": [{"element": "O", "count": 6, "mean_charge": -1.32, "in_the_perfect_crystal": -1.36}]}}}, "second_code": {"method": "Our DFT code repeated the stable states in r²SCAN as single points on VASP's structures and spins, with its own PAW files and its own energies of the elements. It then searched each for a lower electronic state, with the spin free and the atoms held. The structures, the band edges, any change in a larger supercell and any hydrogen-like estimate are taken from the first calculation, so those aren't checked. For a localised carrier only the closed shell at its structure was repeated, since its energy is taken from that.", "levels_above_valence_band": {"(+1/0)": {"VASP_eV": 0.73, "dft_eV": 0.73, "difference_as_percent_of_the_gap": 0.1}, "(0/−2)": {"VASP_eV": 3.91, "dft_eV": 4.0, "difference_as_percent_of_the_gap": 1.8}}, "formation_energy_from_the_elements_in_mid_gap": {"VASP_eV": 6.54, "dft_eV": 6.48, "difference_as_percent": -1.0}, "search_by_charge": {"0": "It found no state more than 0.05 eV lower.", "−2": "It found no state more than 0.05 eV lower."}}, "g0w0": {"method": "Our DFT code ran G₀W₀ from r²SCAN, without spin–orbit coupling, on the host's own cell, with a k-mesh of 5×3×3, and on the defect's closed shells, with the supercell's 72 sites and one k-point. A closed shell's quasiparticle gives the level with the atoms held, and our own code corrects that for the cell's size, taking its charge as a point. VASP's energy of the relaxation that follows is added where an electron leaves, and subtracted where one arrives. A level that takes several electrons at once is the mean of its steps. These levels weren't converged in the cell's size or checked against measurements, and a d or f level can depend strongly on the functional from which G₀W₀ starts.", "host's_gap_eV": 5.73, "levels": {"(0/−2)": {"r²SCAN's_level_as_percent_of_HSE06's_gap": 74, "G₀W₀'s_level_above_its_valence_band_eV": 4.17, "as_percent_of_its_gap": 73, "steps": [{"from_charge": 0, "to_charge": -1, "G₀W₀'s_level_with_the_atoms_held_eV": 5.41, "r²SCAN's_relaxation_energy_eV": 0.66, "change_in_a_larger_supercell_eV": 0.03}, {"from_charge": -2, "to_charge": -1, "G₀W₀'s_level_with_the_atoms_held_eV": 2.32, "r²SCAN's_relaxation_energy_eV": 1.22, "change_in_a_larger_supercell_eV": 0.03}]}}}}, "HSE06": {"method": {"name": "HSE06 supercell at one k-point, with the atoms relaxed from where r²SCAN left them after a search in PBEsol, and also from where the other hybrid did, and corrected for its size, with r²SCAN's changes of energy in a larger supercell of 144 atoms", "program": "Our DFT code, after the semilocal runs in VASP 6.6.1, with our own scripts for the search, the relaxations and the size correction", "known_error": "As it's run here, against 18 measured levels of s and p elements on a site (13 in Si or Ge), this method was 0.08 eV off on average, or 9% of the gap (36% at worst), and mostly too high, where guessing mid-gap is 32% off. That passed our mark. The tests of the method as it's run here weren't blind: the calculation, and our rules for which values count, were refined after results on those cases had been seen, though nothing was fitted to them. It usually binds a localised hole less deeply than the study in r²SCAN does."}, "values": {"host_band_gap_eV": 5.36, "stable_charges": [2, 1, 0, -2], "transition_levels": [{"charges": "+2/+1", "above_valence_band_eV": 0.39, "below_conduction_band_eV": 4.97}, {"charges": "+1/0", "above_valence_band_eV": 0.5, "below_conduction_band_eV": 4.86}, {"charges": "0/-2", "above_valence_band_eV": 3.98, "below_conduction_band_eV": 1.38}], "capture_of_a_carrier": {"charge_before": 1, "captures": "electron", "zero_phonon_line_eV": 4.86, "relaxation_energy_eV": 1.51, "mean_phonon_energy_meV": 50, "huang_rhys_factor": 30.1, "classical_barrier_to_nonradiative_capture_eV": 1.86, "emission_peak_if_radiative_eV": 3.35, "emission_width_at_300_K_eV": 0.75}, "further_charges_may_be_stable": true}}, "DD-RSH-CAM": {"method": {"name": "DD-RSH-CAM supercell at one k-point, with the atoms relaxed from where r²SCAN left them after a search in PBEsol, and corrected for its size, with r²SCAN's changes of energy in a larger supercell of 144 atoms", "program": "Our DFT code, after the semilocal runs in VASP 6.6.1, with our own scripts for the search, the relaxations and the size correction", "known_error": "As it's run here, against 16 measured levels of s and p elements on a site (13 in Si or Ge), this method was 0.10 eV off on average, or 10% of the gap (42% at worst), and mostly too high, where guessing mid-gap is 31% off. That passed our mark. It gave no value for 2 more. The tests of the method as it's run here weren't blind: the calculation, and our rules for which values count, were refined after results on those cases had been seen, though nothing was fitted to them. Localised holes have come out over 1 eV too deep, which for Li in MgO is over 150% of the measured depth."}, "values": {"host_band_gap_eV": 6.52, "stable_charges": [2, 1, 0, -2], "transition_levels": [{"charges": "+2/+1", "above_valence_band_eV": 0.97, "below_conduction_band_eV": 5.55}, {"charges": "+1/0", "above_valence_band_eV": 1.54, "below_conduction_band_eV": 4.98}, {"charges": "0/-2", "above_valence_band_eV": 4.82, "below_conduction_band_eV": 1.7}], "capture_of_a_carrier": {"charge_before": 1, "captures": "electron", "zero_phonon_line_eV": 4.98, "relaxation_energy_eV": 1.62, "mean_phonon_energy_meV": 50, "huang_rhys_factor": 32.4, "classical_barrier_to_nonradiative_capture_eV": 1.74, "emission_peak_if_radiative_eV": 3.36, "emission_width_at_300_K_eV": 0.78}, "further_charges_may_be_stable": true}}}, "agreement": "The functionals r²SCAN, HSE06 and DD-RSH-CAM agree that this defect can turn positive (a donor level) or negative (an acceptor level), but not on its charges: in r²SCAN it is stable at a charge of +1, 0 and −2; in HSE06 and DD-RSH-CAM at +2, +1, 0 and −2. A level counts here however deep it is, and needn't dope the crystal. Further charges may be stable in HSE06 and DD-RSH-CAM. Of the levels that can be compared, (+1/0) differs most: r²SCAN, HSE06 and DD-RSH-CAM put it 14%, 9% and 24% of the way up their gaps, and differ by 15% of the gap. These results aren't independent: the hybrids start from r²SCAN's structures and spins, or from each other's, and try no other charge, and r²SCAN takes HSE06's band edges.", "formation_energy_from_the_elements_in_mid_gap": {"about": "The guest comes from its element at 0 K, and any atom that it replaces returns to its own, so no compound limits their chemical potentials. The Fermi level is in the middle of HSE06's gap, and each method has its own lowest charge there. The elements have r²SCAN's structures and magnetic orders in each method, but for weak moments and moves worth under 0.05 eV, and any change that r²SCAN found in a larger supercell is added in each. Unless it's noted otherwise, the r²SCAN and rev-vdW-DF2 values are VASP's, shifted by our DFT code's difference from it on single points in r²SCAN. The HSE06 value comes from the same code and supercells as its levels, with no dispersion forces. The rev-vdW-DF2 value comes from single points in VASP on r²SCAN's structures and spins, at each charge within 0.5 eV of the lowest in r²SCAN. HSE06's and rev-vdW-DF2's formation energies haven't been checked against measurements. HSE06's value rests on elemental Zr, and a hybrid is poorly suited to a metal with partly filled d bands.", "r²SCAN": {"program": "VASP, shifted towards our DFT code", "charge": 0, "energy_eV": 6.48}, "HSE06": {"program": "our DFT code", "charge": 0, "energy_eV": 6.51, "by_charge_with_fermi_level_at_valence_band_top_eV": {"+2": 5.62, "+1": 6.01, "0": 6.51, "−2": 14.47}}, "rev-vdW-DF2": {"program": "VASP, shifted towards our DFT code", "charge": 0, "energy_eV": 6.05}, "agreement": {"on_the_sign": "they agree", "spread_eV": 0.46, "spread_as_percent_of_the_mean_size": 7}}, "explaining_quantities": {"about": "These are for the first supercell, and the charges that came out stable, except those whose energy is only an estimate. Each functional relaxes from the last one's structure, and stops once it's predicted to gain under 8 meV more (16 in r²SCAN, after its first step), so distances may be a few hundredths of an Å off its own minimum, or still the last one's. One k-point can split bonds that should be equal, by as much as 6% for a soft centre in a narrow gap, and so a splitting of that size doesn't show a real distortion. A guest's move off its site may be false too. Orbitals are Kohn–Sham ones at the supercell's one k-point, which misses the band edges, and count from that functional's own valence-band top with no correction for the cell's charge, so they aren't transition levels. The nearest atoms needn't all be bonded.", "host_band_edges_on_r²SCAN's_structure_with_the_mean_potentials_aligned": {"r²SCAN": {"valence_band_top_eV": 0.0, "conduction_band_bottom_eV": 4.17}, "HSE06": {"valence_band_top_eV": -0.7, "conduction_band_bottom_eV": 4.59}}, "host_static_permittivity_in_r²SCAN_principal_values": [27.3, 30.3, 32.2], "r²SCAN": {"moments_and_shares": "within VASP's atomic spheres", "nearest_atoms_of_the_replaced_atom_Å": {"O": [2.11, 2.11, 2.11, 2.11, 2.11, 2.11]}, "by_charge": {"+1": {"nearest_atoms_Å": {"O": [1.89, 1.93, 1.93, 1.93, 1.93, 2.05]}, "guest_off_its_site_Å": 0.12, "largest_move_of_a_host_atom_Å": 0.19, "percent_of_the_trapped_carrier_on_the_guest": 0}, "0": {"nearest_atoms_Å": {"O": [1.95, 1.95, 1.95, 1.95, 1.98, 1.99]}, "guest_off_its_site_Å": 0.0, "largest_move_of_a_host_atom_Å": 0.16, "the_cell's_moment_μB": 0, "highest_filled_orbital": {"eV": -0.06, "percent_on_the_guest": 0}, "lowest_empty_orbital": {"eV": 3.83, "percent_on_the_guest": 18}}, "-2": {"no_atom_moved_in_this_functional": true, "nearest_atoms_Å": {"O": [2.16, 2.23, 2.25, 2.26, 2.26, 2.29]}, "guest_off_its_site_Å": 0.04, "largest_move_of_a_host_atom_Å": 0.18, "the_cell's_moment_μB": 0, "highest_filled_orbital": {"eV": 1.97, "percent_on_the_guest": 36}, "lowest_empty_orbital": {"eV": 4.35, "percent_on_the_guest": 0}}}}, "HSE06": {"moments_and_shares": "Hirshfeld's and Voronoi's, in our DFT code", "nearest_atoms_of_the_replaced_atom_Å": {"O": [2.1, 2.1, 2.1, 2.1, 2.11, 2.11]}, "by_charge": {"+2": {"nearest_atoms_Å": {"O": [1.8, 1.81, 1.9, 1.95, 1.95, 2.1]}, "guest_off_its_site_Å": 0.32, "largest_move_of_a_host_atom_Å": 1.02, "the_cell's_moment_μB": 0, "highest_filled_orbital": {"eV": -0.1, "percent_on_the_guest": 0}, "lowest_empty_orbital": {"eV": 4.85, "percent_on_the_guest": 1}}, "+1": {"nearest_atoms_Å": {"O": [1.87, 1.92, 1.92, 1.92, 1.92, 2.07]}, "guest_off_its_site_Å": 0.16, "largest_move_of_a_host_atom_Å": 0.19, "the_cell's_moment_μB": 1, "moment_on_the_guest_μB": 0.01, "highest_filled_orbital": {"eV": -0.12, "percent_on_the_guest": 0}, "lowest_empty_orbital": {"eV": 1.86, "percent_on_the_guest": 0}}, "0": {"no_atom_moved_in_this_functional": true, "nearest_atoms_Å": {"O": [1.94, 1.94, 1.94, 1.94, 1.97, 1.98]}, "guest_off_its_site_Å": 0.0, "largest_move_of_a_host_atom_Å": 0.16, "the_cell's_moment_μB": 0, "highest_filled_orbital": {"eV": -0.06, "percent_on_the_guest": 0}, "lowest_empty_orbital": {"eV": 5.03, "percent_on_the_guest": 12}}, "-2": {"nearest_atoms_Å": {"O": [2.16, 2.23, 2.26, 2.26, 2.26, 2.3]}, "guest_off_its_site_Å": 0.04, "largest_move_of_a_host_atom_Å": 0.19, "the_cell's_moment_μB": 0, "highest_filled_orbital": {"eV": 2.18, "percent_on_the_guest": 34}, "lowest_empty_orbital": {"eV": 5.49, "percent_on_the_guest": 0}}}}, "DD-RSH-CAM": {"moments_and_shares": "Hirshfeld's and Voronoi's, in our DFT code", "nearest_atoms_of_the_replaced_atom_Å": {"O": [2.09, 2.09, 2.09, 2.09, 2.11, 2.11]}, "by_charge": {"+2": {"nearest_atoms_Å": {"O": [1.8, 1.8, 1.9, 1.92, 1.95, 2.09]}, "guest_off_its_site_Å": 0.32, "largest_move_of_a_host_atom_Å": 1.06, "the_cell's_moment_μB": 0, "highest_filled_orbital": {"eV": -0.11, "percent_on_the_guest": 0}, "lowest_empty_orbital": {"eV": 6.21, "percent_on_the_guest": 2}}, "+1": {"nearest_atoms_Å": {"O": [1.85, 1.91, 1.91, 1.91, 1.92, 2.11]}, "guest_off_its_site_Å": 0.18, "largest_move_of_a_host_atom_Å": 0.2, "the_cell's_moment_μB": 1, "moment_on_the_guest_μB": 0.01, "highest_filled_orbital": {"eV": -0.14, "percent_on_the_guest": 0}, "lowest_empty_orbital": {"eV": 3.8, "percent_on_the_guest": 0}}, "0": {"nearest_atoms_Å": {"O": [1.93, 1.93, 1.93, 1.94, 1.98, 1.98]}, "guest_off_its_site_Å": 0.0, "largest_move_of_a_host_atom_Å": 0.17, "the_cell's_moment_μB": 0, "highest_filled_orbital": {"eV": -0.05, "percent_on_the_guest": 0}, "lowest_empty_orbital": {"eV": 6.23, "percent_on_the_guest": 11}}, "-2": {"nearest_atoms_Å": {"O": [2.18, 2.24, 2.27, 2.28, 2.29, 2.31]}, "guest_off_its_site_Å": 0.05, "largest_move_of_a_host_atom_Å": 0.21, "the_cell's_moment_μB": 0, "highest_filled_orbital": {"eV": 2.48, "percent_on_the_guest": 36}, "lowest_empty_orbital": {"eV": 6.67, "percent_on_the_guest": 0}}}}}, "structure": {"host": {"relaxed_in": "r²SCAN", "relaxed_by": "our DFT code", "cell": {"a": 6.855, "b": 6.871, "c": 3.238}, "sites": [["Hf", "2a", 0, 0, 0], ["Zr", "2c", 0.5, 0, 0.5], ["O", "4g", 0.3043, 0, 0], ["O", "4j", 0, 0.1935, 0.5]], "starting_structure": "a calculated one from the Materials Project"}, "defect_in_r²SCAN": {"supercell_vectors_Å": [[6.855, -6.871, 0.0], [-6.855, -6.871, 0.0], [0.0, 0.0, -9.715]], "the_16_nearest_atoms_from_the_guest_by_charge_Å": {"+1": [["O", 0.0, 1.89, 0.0], ["O", -1.27, -0.12, 1.45], ["O", -1.28, -0.12, -1.45], ["O", 1.28, -0.12, -1.45], ["O", 1.28, -0.12, 1.45], ["O", 0.0, -2.05, 0.0], ["Zr", 0.0, -0.15, -3.2], ["Zr", 0.0, -0.15, 3.2], ["Hf", 0.0, 3.26, 1.62], ["Hf", 0.0, 3.27, -1.62], ["O", -3.45, 1.21, 0.0], ["O", 3.45, 1.21, 0.0], ["O", -3.45, -1.44, 0.0], ["O", 3.45, -1.44, 0.0], ["Hf", -3.39, -0.12, 1.6], ["Hf", 3.39, -0.12, 1.6]], "0": [["O", -1.28, 0.0, 1.47], ["O", 1.28, 0.0, -1.47], ["O", -1.28, 0.0, -1.47], ["O", 1.28, 0.0, 1.47], ["O", 0.0, -1.98, 0.0], ["O", 0.0, 1.99, 0.0], ["Zr", 0.0, 0.0, -3.2], ["Zr", 0.0, 0.0, 3.2], ["O", 3.44, -1.32, 0.0], ["O", -3.44, 1.33, 0.0], ["O", -3.44, -1.32, 0.0], ["O", 3.44, 1.33, 0.0], ["Hf", 0.0, -3.37, 1.61], ["Hf", 0.0, -3.37, -1.61], ["Hf", 0.0, 3.38, -1.61], ["Hf", 0.0, 3.38, 1.61]], "-2": [["O", 0.0, 2.16, -0.01], ["O", -1.4, -0.02, 1.73], ["O", 0.0, -2.25, -0.01], ["O", 1.42, -0.02, 1.75], ["O", -1.41, -0.02, -1.77], ["O", 1.43, -0.02, -1.79], ["Zr", 0.01, -0.04, 3.2], ["Zr", 0.01, -0.04, -3.22], ["O", -3.42, 1.29, -0.01], ["O", 3.44, 1.29, -0.01], ["O", -3.42, -1.36, -0.01], ["O", 3.43, -1.36, -0.01], ["Hf", 0.01, 3.39, 1.6], ["Hf", 0.01, 3.38, -1.62], ["Hf", -3.4, -0.03, 1.61], ["Hf", -3.4, -0.03, -1.64]]}}}, "notes": {"on all the methods": ["Charges from +2 to −2 were calculated, in a supercell of 72 atoms whose images lie 9.7 Å apart. There, at one mean-value k-point, away from Γ, VASP relaxed 47 defect structures with PBEsol, and then, with r²SCAN, the best at each charge that the defect held. A relaxation stops, often at its first step in the second functional, once it is predicted to gain under 4 meV more in the first or 8 meV in the second (16 after its first step), and that gain is counted. One that runs out of steps may have up to 50 meV left. The size correction (after Kumagai and Oba) uses a static permittivity of 27 to 32 by axis. Of the structures in PBEsol, 24 began from random distortions, at charges of +2, 0, −1 and −2, and twelve of these came to no usable end. Where PBEsol left other forms near the best there, the lowest few were relaxed in r²SCAN too. That stage found no clearly lower state that is counted.", "An electron that might trap itself beside it wasn't sought.", "Only the nearest neighbours are listed, so longer bonds may be left out.", "Every value leaves out spin–orbit coupling, which in r²SCAN hardly changes the host's gap.", "The host was relaxed with its symmetry kept. On a coarser k-mesh that both codes took, VASP's gap with the supercell's PAW files differs from our DFT code's in HSE06 by −0.014 eV (−0.3%), and in DD-RSH-CAM by −0.007 eV (−0.1%).", "DD-RSH-CAM's share of exact exchange comes from the electronic permittivity in r²SCAN, and wasn't made self-consistent. Fitted to the screening in the random-phase approximation on r²SCAN's bands, its inverse range is 1.44 Å⁻¹.", "The search can still miss a lower structure. In 91 settled defects of a random sample, twelve further random starting structures at each charge that they held lowered the least energy at some Fermi level by over 0.1 eV in 11, in r²SCAN's first supercell. The median of those falls was 0.4 eV (17% of the gap), and the largest 1.9 eV. Counting unstable charges too, 27 of 424 states fell by over 0.1 eV. This record's values include no such further random structures.", "To scale any error here, 0.1 eV is 1.9% of this crystal's gap in HSE06. The tests and other runs of ours that the methods' notes cite mostly used earlier builds of the programs."], "on r²SCAN": ["Aligned by the mean electrostatic potential, HSE06's valence-band top lies 0.70 eV below r²SCAN's, and its conduction-band bottom 0.42 eV above r²SCAN's, whose gap is 4.17 eV with the supercell's settings. Unless it is said below, a deep level stays put while those edges move, so its depth changes by that edge's shift.", "With r²SCAN, VASP also relaxed the states that are stable or nearly so in a larger supercell, of 144 atoms whose images lie 13.7 Å apart, and corrected them likewise. That changed their energies by +0.08 eV at +2, −0.03 eV at +1 with the hole trapped, −0.02 eV at 0, +0.02 eV at −1 and +0.04 eV at −2. The results include those changes, while the structures and the relaxation that follows a capture are the first cell's. Any other charge takes the change of the nearest one that was repeated without a trapped carrier. Counting from the valence-band top, the first cell alone gave (+1/0) at 0.71 eV; (0/−2) at 3.88 eV.", "At the level (+1/0) the hole is localised on a single O (one with 1 Ge and 2 Hf neighbours). Its energy is taken from the orbital that it empties, in the distorted cell with that orbital filled, since r²SCAN would spread it out, and moves with the valence-band top from r²SCAN to HSE06. The level (0/−2) takes more than one electron at once (negative U), and there the charge −1 lies 0.42 eV higher.", "At a charge of 0, it has 6 O at 1.95 to 1.99 Å, where Zr had 6 O at 2.10 Å. At a charge of −2, it has 6 O at 2.16 to 2.29 Å, where Zr had 6 O at 2.10 Å. At a charge of +1 the defect has the localised hole. 78% of its orbital is on one O. The O's bond to Ge, of 1.98 Å, lengthens by 0.07 Å, and its 2 bonds to Hf, of 2.13 Å, lengthen by 0.19 Å.", "At a charge of +2 it or the atoms near it can rearrange, but the best such structure that was found misses being stable by 0.22 eV where it comes nearest: it has 6 O at 1.83 to 2.09 Å, where Zr had 6 O at 2.10 Å, and lies 0.3 Å off the site, and one O atom has moved 1.0 Å off its site, and two O have formed a bond of 1.54 Å.", "These energies put the crystal 53 meV per atom above its competing phases of other formulas, so it is taken as level with them, which narrows the chemical potentials' range or fixes them.", "At a charge of −2 the defect can capture a hole from the valence-band top, which frees 3.49 eV. The atoms then move, by 2.0 amu^½ Å in mass-weighted distance, and give 1.22 eV to phonons, so the emission peaks at 2.27 eV. Of that relaxation, 0.33 eV is the correction for the cell's size, mostly for the ions' polarisation beyond it. The motion and its forces are only those within the cell. By the forces that set off that motion, the phonons' mean energy is 60 meV, and so the Huang–Rhys factor is 20. That makes the band 0.64 eV wide at half its height in the cold, and 0.70 eV at 300 K. The two states' parabolas cross 1.1 eV up, which is the classical barrier to capture without light. Any error in HSE06's gap passes into these energies. This capture is at the level (−1/−2), 3.49 eV above the valence-band top and 1.81 eV below the conduction-band bottom. That isn't among the levels above, since the state at a charge of −1 misses being stable by 0.42 eV where it comes nearest. In that state, with one unpaired electron and 37% of the atoms' spin on one Ge, it has 6 O at 2.09 Å, where Zr had 6 O at 2.10 Å. Stiff modes rule the phonons' mean energy, so the Huang–Rhys factor is a lower bound. The hole is taken from its band's edge, though by this method it first traps itself in this crystal, by 0.34 eV, which would lower the zero-phonon line by as much. In our tests of an earlier version of this method in GaN, emission peaks were 0.15 to 0.9 eV too low, or 4 to 26% of its gap.", "By this method a hole also traps itself in the perfect crystal, by 0.34 eV, so no more than the rest of its depth binds it to the defect.", "O₂ is taken as no richer than at 1000 K and 1 bar, and all else is at 0 K. With the Fermi level less than 0.97 eV below the conduction-band bottom its energy is below zero, so it would form until it had pushed the Fermi level back. No growth is in equilibrium with so unstable a crystal. ", "HSE06 often makes so wide a gap too narrow, by a few tenths of an eV or, in the widest, by over 2 eV, so levels may lie further from one edge or both than is given, and one just inside the true gap may be missed. The edges' error also passes into the formation energies of charged states, and of those with a shallow or localised carrier.", "The chemical potentials rest on energies at 0 K in r²SCAN, by our DFT code, of the elements, the host and any competing phases, each relaxed within its symmetry and searched for lower magnetic states in small cells. Those phases were picked from lists of known and predicted crystals by earlier calculations and learned potentials' estimates, so one may have been missed. Unmeasured cells that seem to be only the host with a little of the guest weren't counted.", "The formation energy depends only on the difference between the two chemical potentials, and other pairs may give the same."], "on HSE06": ["Our DFT code then relaxed the perfect cell and seven of the defect's structures in HSE06, on the same lattice. The perfect cell's atoms moved by up to 0.01 Å, which gained 0.09 eV, and the defect's structures were given the same moves beforehand. The valence-band top and the gap of 5.36 eV are HSE06's by our DFT code for the crystal's own cell, whose atoms were relaxed likewise, but on a k-mesh and with its symmetry kept. That widened the gap by 0.06 eV.", "At each structure's end our DFT code searched for a lower electronic state, with the net spin free. The atoms were held in that search, so it can miss a state that is lower only once they have moved. For the states that count it found none more than 0.03 eV lower.", "At a charge of +1 the defect was also relaxed from the structure and spin that it has in DD-RSH-CAM, which gave no clearly lower state that it holds tightly.", "With r²SCAN, VASP also relaxed the states that are stable or nearly so in a larger supercell, of 144 atoms whose images lie 13.7 Å apart, and corrected them likewise. That changed their energies by +0.08 eV at +2, −0.03 eV at +1, −0.02 eV at 0, +0.02 eV at −1 and +0.04 eV at −2. HSE06 wasn't run in that cell, and its energies at those charges are given the same changes. Any other charge takes the change of the nearest one that was repeated without a trapped carrier. Where its own hole is spread and not trapped, that state takes the change of the one without it.", "As the Fermi level rises through the gap, the defect's charge goes from +2 to +1, then 0, then −2. (+2/+1) lies 0.39 eV above the valence-band top and 4.97 eV below the conduction-band bottom. (+1/0) lies 0.50 eV above the valence-band top and 4.86 eV below the conduction-band bottom. (0/−2) lies 3.98 eV above the valence-band top and 1.38 eV below the conduction-band bottom. It takes more than one electron at once (negative U), and there the charge −1 lies 0.52 eV higher.", "Counting from the valence-band top, the study from r²SCAN's energies, in HSE06's gap of 5.30 eV on r²SCAN's structure, has (+1/0) at 0.73 eV; (0/−2) at 3.91 eV. That study's energy at a charge of +1 isn't plain r²SCAN's, whose self-interaction tends to spread a carrier. The trapped hole's energy is taken from its orbital, as calculated in the same structure without that carrier.", "At a charge of 0, it has 6 O at 1.94 to 1.98 Å, where Zr had 6 O at 2.10 Å. At a charge of +1, with one unpaired electron and 83% of the atoms' spin on one O, it has 6 O at 1.87 to 2.07 Å, where Zr had 6 O at 2.10 Å. At a charge of +2, it has 6 O at 1.80 to 2.10 Å, where Zr had 6 O at 2.10 Å, and lies 0.3 Å off the site, and one O atom has moved 1.0 Å off its site, and two O have formed a bond of 1.50 Å. At a charge of −2, it has 6 O at 2.16 to 2.30 Å, where Zr had 6 O at 2.10 Å.", "The defect's own relaxation in HSE06 gained 0.04 eV at +2, 0.02 eV at +1, 0.00 eV at 0, 0.00 eV at −1 and 0.01 eV at −2. With self-interaction taken out, the study in r²SCAN traps a hole 0.73 eV from the valence-band top, at a charge of +1. Methods can differ by half an eV or more on such a carrier, even on one structure.", "At a charge of +1 the defect can capture an electron from the conduction-band bottom, which frees 4.86 eV. The atoms then move, by 3.9 amu^½ Å in mass-weighted distance, and give 1.51 eV to phonons, so the emission peaks at 3.35 eV. Of that relaxation, 0.37 eV is the correction for the cell's size, mostly for the ions' polarisation beyond it. The motion and its forces are only those within the cell. By the forces that set off that motion, the phonons' mean energy is 50 meV, and so the Huang–Rhys factor is 30. That makes the band 0.65 eV wide at half its height in the cold, and 0.75 eV at 300 K. The two states' parabolas cross 1.9 eV up, which is the classical barrier to capture without light. Any error in HSE06's gap passes into these energies. Stiff modes rule the phonons' mean energy, so the Huang–Rhys factor is a lower bound. This hybrid's light, as it's calculated here, wasn't checked against measurement.", "The charge +1 is stable by only 0.05 eV, which is within this method's error, so it may not be stable at all. In the study in r²SCAN, the last hole at a charge of +2 is bound hardly more deeply, if at all, than one that traps itself in the perfect crystal, which gains 0.34 eV with its self-interaction avoided. So it may belong or pass to the host, and that charge may not be stable. HSE06 often makes so wide a gap too narrow, by a few tenths of an eV or, in the widest, by over 2 eV, so levels may lie further from one edge or both than is given, and one just inside the true gap may be missed.", "The search didn't go past a charge of +2, at which two O are bonded to each other. Such a state can often take a further hole, so a higher charge may be stable.", "The search can miss holes that are trapped on separate anions, and the hybrid was given a further start for them only where its notes say so, on one choice of atoms. So a state with several holes may lie lower than any here, by some tenths of an eV or more, which would move or add levels on the valence band's side.", "At a charge of +2, some of the holes are in a bond between the host's own O atoms. In HSE06 the lowest such bond that we found in the perfect crystal, calculated likewise, has its own level (+2/0) 0.17 eV above the valence-band top. To move two of the defect's holes into one far away would cost 0.54 eV at +2.", "This Ge has no valence electron left to give once the defect's charge is 0, so at +2 the further holes are on the host's atoms."], "on DD-RSH-CAM": ["Our DFT code then relaxed the perfect cell and six of the defect's structures in DD-RSH-CAM, on the same lattice. The perfect cell's atoms moved by up to 0.02 Å, which gained 0.13 eV, and the defect's structures were given the same moves beforehand. The valence-band top and the gap of 6.52 eV are DD-RSH-CAM's by our DFT code for the crystal's own cell, whose atoms were relaxed likewise, but on a k-mesh and with its symmetry kept. That widened the gap by 0.09 eV. DD-RSH-CAM's share of exact exchange falls from 100% at short range to 22% at long range, which is the inverse of the crystal's electronic permittivity, and is half way between at 0.3 Å. Where a band edge is made of d levels whose shell isn't full, DD-RSH-CAM's gap can be far too wide: by 1 to 3 eV in the monoxides from MnO to NiO (Liu et al., 2020, J. Phys.: Condens. Matter 32, 015502). In our tests it is 0.7 eV too wide in TiO₂, whose shell is empty, and in LiCoO₂, whose cobalt has no moment, it is 6.5 eV where HSE06 gives 4.2.", "At each structure's end our DFT code searched for a lower electronic state, with the net spin free. The atoms were held in that search, so it can miss a state that is lower only once they have moved. For the states that count it found none more than 0.03 eV lower.", "With r²SCAN, VASP also relaxed the states that are stable or nearly so in a larger supercell, of 144 atoms whose images lie 13.7 Å apart, and corrected them likewise. That changed their energies by +0.08 eV at +2, −0.03 eV at +1, −0.02 eV at 0, +0.02 eV at −1 and +0.04 eV at −2. DD-RSH-CAM wasn't run in that cell, and its energies at those charges are given the same changes. Any other charge takes the change of the nearest one that was repeated without a trapped carrier. Where its own hole is spread and not trapped, that state takes the change of the one without it.", "As the Fermi level rises through the gap, the defect's charge goes from +2 to +1, then 0, then −2. (+2/+1) lies 0.97 eV above the valence-band top and 5.55 eV below the conduction-band bottom. (+1/0) lies 1.54 eV above the valence-band top and 4.98 eV below the conduction-band bottom. (0/−2) lies 4.82 eV above the valence-band top and 1.70 eV below the conduction-band bottom. It takes more than one electron at once (negative U), and there the charge −1 lies 0.57 eV higher.", "Counting from the valence-band top, the study from r²SCAN's energies, in HSE06's gap of 5.3 eV, has (+1/0) at 0.73 eV; (0/−2) at 3.91 eV. That puts (+1/0) 4.57 eV and (0/−2) 1.39 eV below HSE06's conduction-band bottom. That study's energy at a charge of +1 isn't plain r²SCAN's, whose self-interaction tends to spread a carrier. The trapped hole's energy is taken from its orbital, as calculated in the same structure without that carrier.", "At a charge of 0, it has 6 O at 1.93 to 1.98 Å, where Zr had 6 O at 2.09 Å. At a charge of +1, with one unpaired electron and 89% of the atoms' spin on one O, it has 6 O at 1.85 to 2.11 Å, where Zr had 6 O at 2.09 Å. At a charge of +2, it has 6 O at 1.80 to 2.09 Å, where Zr had 6 O at 2.09 Å, and lies 0.3 Å off the site, and one O atom has moved 1.1 Å off its site, and two O have formed a bond of 1.47 Å. At a charge of −2, it has 6 O at 2.18 to 2.31 Å, where Zr had 6 O at 2.09 Å.", "The defect's own relaxation in DD-RSH-CAM gained 0.10 eV at +2, 1.02 eV at +1, 0.00 eV at 0, 0.00 eV at −1 and 0.03 eV at −2. With self-interaction taken out, the study in r²SCAN traps a hole 0.73 eV from the valence-band top, at a charge of +1. Methods can differ by half an eV or more on such a carrier, even on one structure.", "At a charge of +1 the defect can capture an electron from the conduction-band bottom, which frees 4.98 eV. The atoms then move, by 4.1 amu^½ Å in mass-weighted distance, and give 1.62 eV to phonons, so the emission peaks at 3.36 eV. Of that relaxation, 0.38 eV is the correction for the cell's size, mostly for the ions' polarisation beyond it. The motion and its forces are only those within the cell. By the forces that set off that motion, the phonons' mean energy is 50 meV, and so the Huang–Rhys factor is 32. That makes the band 0.67 eV wide at half its height in the cold, and 0.78 eV at 300 K. The two states' parabolas cross 1.7 eV up, which is the classical barrier to capture without light. Any error in DD-RSH-CAM's gap passes into these energies. Stiff modes rule the phonons' mean energy, so the Huang–Rhys factor is a lower bound. This hybrid's light, as it's calculated here, wasn't checked against measurement.", "In the study in r²SCAN, the last hole at a charge of +2 is bound hardly more deeply, if at all, than one that traps itself in the perfect crystal, which gains 0.34 eV with its self-interaction avoided. So it may belong or pass to the host, and that charge may not be stable.", "The search didn't go past a charge of +2, at which two O are bonded to each other. Such a state can often take a further hole, so a higher charge may be stable.", "The search can miss holes that are trapped on separate anions, and the hybrid was given a further start for them only where its notes say so, on one choice of atoms. So a state with several holes may lie lower than any here, by some tenths of an eV or more, which would move or add levels on the valence band's side.", "At a charge of +2, some of the holes are in a bond between the host's own O atoms. In DD-RSH-CAM the lowest such bond that we found in the perfect crystal, calculated likewise, has its own level (+2/0) 0.93 eV above the valence-band top. To move two of the defect's holes into one far away would cost 0.65 eV at +2.", "This Ge has no valence electron left to give once the defect's charge is 0, so at +2 the further holes are on the host's atoms."]}, "run_times": ["HSE06 single point, with a search for lower states, in our DFT code, 2 runs (72 atoms): 452 to 493 s each on 8 vCPUs (AMD EPYC, Intel Xeon).", "HSE06 relaxation, with a search for lower states, in our DFT code, 8 runs (72 atoms): 308 to 2,721 s each on 8 vCPUs (AMD EPYC, Intel Xeon).", "HSE06 band edges of the host in our DFT code (6 atoms): 9 s on 16 vCPUs (AMD EPYC).", "HSE06 relaxation of the host's own cell in our DFT code (6 atoms): 38 s on 8 vCPUs (Intel Xeon).", "HSE06 band edges of the host in our DFT code (6 atoms): 15 s on 8 vCPUs (AMD EPYC).", "DD-RSH-CAM single point, with a search for lower states, in our DFT code, 2 runs (72 atoms): 287 to 762 s each on 8 vCPUs (AMD EPYC).", "DD-RSH-CAM relaxation, with a search for lower states, in our DFT code, 7 runs (72 atoms): 475 to 10,728 s each on 8 vCPUs (AMD EPYC, Intel Xeon).", "DD-RSH-CAM band edges of the host in our DFT code (6 atoms): 15 s on 16 vCPUs (AMD EPYC).", "DD-RSH-CAM relaxation of the host's own cell in our DFT code (6 atoms): 37 s on 8 vCPUs (AMD EPYC).", "DD-RSH-CAM band edges of the host in our DFT code (6 atoms): 45 s on 8 vCPUs (Intel Xeon).", "HSE06 single point of a reference in our DFT code, 2 runs (2 atoms): 20 to 41 s each on 8 vCPUs (AMD EPYC).", "r²SCAN single point, with a search for lower states, in our DFT code, 4 runs (72 atoms): 51 to 218 s each on 8 vCPUs (AMD EPYC, Intel Xeon).", "r²SCAN single point of a reference in our DFT code, 2 runs (2 atoms): 4 to 8 s each on 8 vCPUs (AMD EPYC).", "G₀W₀ of the host in our DFT code (6 atoms): 7 s on 16 vCPUs (AMD EPYC).", "G₀W₀ of a doped supercell in our DFT code, 2 runs (72 atoms): 111 to 226 s each on 16 vCPUs (AMD EPYC, Intel Xeon)."]}